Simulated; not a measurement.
{"formula": "La2Fe2I", "space_group": "P6_3/mmc", "property": "relaxed structure and formation energy", "method": {"name": "r²SCAN+rVV10", "program": "dft", "known_error": "On compounds with a large volume per atom in our tests, it missed measured formation enthalpies by 0.06 eV per atom and volumes by 1.7% on average. Its competing phases and elements may have used any of our builds. Put on one zero, their energies agreed within 0.13 meV per atom in nine of ten, but about one magnetic run in fifty ended in another state."}, "notes": ["A learned potential took the relaxation's first steps, and DFT finished it. No distortion of lower symmetry was looked for, except any that an order of spins or orbitals brings, so the crystal may be unstable against one.", "The values with spin–orbit coupling rest on a further run, with no atom moved and the spins started along c. All the others leave it out.", "The hull is built from a list of measured and predicted phases of these elements, in the same method. Most of those were relaxed by a learned potential and then loosely by DFT, which in a few left the potential's cell as it was.", "In our tests the cohesive energies of 22 transition metals missed by 0.4 eV per atom on average, and a compound carries its elements' errors in proportion.", "The states at the Fermi level are averaged over about 0.1 eV.", "A non-collinear magnetic order, of which none was calculated, may be lower.", "r²SCAN+rVV10 can give a metal moments that are too large, or that the real one lacks, and can choose the wrong order.", "r²SCAN puts the magnetic metals Cr, Fe and Co too low in energy beside many of their compounds, so this crystal's energy above the hull may be too high."], "caution": "Some of these results are doubtful; see the notes after them.", "structure": {"cell": {"a": 4.14, "c": 17.938}, "sites": [["La", "4e", 0, 0, 0.107], ["Fe", "4f", "1/3", "2/3", 0.5027], ["I", "2c", "1/3", "2/3", 0.25]], "relaxed_in": "r²SCAN+rVV10", "before_relaxation": {"source": "a measured one from the Crystallography Open Database", "space_group": "P6_3/mmc", "cell": {"a": 4.101, "c": 17.983}, "sites": [["La", "4e", 0, 0, 0.1092], ["Fe", "4f", "1/3", "2/3", 0.5026], ["I", "2c", "1/3", "2/3", 0.25]]}}, "values": {"formation_energy_eV_per_atom": -0.447, "energy_above_hull_meV_per_atom": 71, "cohesive_energy_eV_per_atom": 4.4, "band_gap_eV": 0.0, "states_at_fermi_level_per_eV_per_atom": 0.36, "unenhanced_sommerfeld_coefficient_mJ_per_K2_per_mol_of_atoms": 0.86, "density_g_per_cm3": 6.44, "volume_Å3_per_atom": 26.63, "magnetic_order": "antiferromagnetic", "kind_of_order_is_decided_in_this_method": true, "net_moment_μB_per_formula_unit": 0.0, "formation_energy_with_spin_orbit_eV_per_atom": -0.443, "band_gap_with_spin_orbit_eV": 0.0, "states_at_fermi_level_with_spin_orbit_per_eV_per_atom": 0.37, "dimensions_of_bonding": 3, "is_polar": false, "nearest_neighbours_Å": {"Fe–Fe": 2.39, "La–Fe": 3.04, "La–I": 3.51}, "neighbours": {"La": "6 Fe (3 at 3.04 and 3 at 3.10 Å), 3 I at 3.51 Å and 1 La at 3.84 Å", "Fe": "3 Fe at 2.39 Å and 6 La (3 at 3.04 and 3 at 3.10 Å)", "I": "6 La at 3.51 Å [distorted ILa₆ trigonal prism]"}, "lowest_mixture_of_other_formulas": [{"formula": "LaI", "space_group": "P6_3/mmc", "share_of_atoms": 0.4, "formation_energy_eV_per_atom": -1.293, "structure_is_from": "the Materials Project"}, {"formula": "Fe", "share_of_atoms": 0.4}, {"formula": "La", "share_of_atoms": 0.2}], "energy_above_that_mixture_meV_per_atom": 71}, "measured": ["Measured at an unlisted temperature: a = 4.101 Å and c = 17.983 Å (Mattausch et al., Zeitschrift für Kristallographie - New Crystal Structures 217, 323, 2002; COD 8100730). The relaxed volume is 1.7% larger. In the measured cell, the relaxed fractional coordinates put every atom within 0.04 Å of its measured place.", "Measured: volume 26.19 Å³/atom (293 K, diffraction)."], "notes_on_the_results": {"notes": ["Through its 3 I, La shares a face with 1 La, and corners with 12 La (La–I–La 72 to 140°). That count leaves out Fe.", "The formation energy is relative to double hcp La, ferromagnetic bcc Fe and solid I₂.", "Another structure of this formula, one built by analogy with a form of La₂Ni₂I, in space group P-6m2, lies 2 meV per atom above the crystal, which counts as a tie, and has nearly the same volume.", "The relaxed crystal is itself among the listed phases, one from the Materials Project, and the Materials Project or the COD lists a sample in its space group.", "In its magnetic order, a distortion strains the crystal by up to 0.8% and shifts atoms by up to 0.01 Å, which is averaged out in the structure that is given."]}, "run_times": {"relaxation_and_ground_state": ["r²SCAN+rVV10 single point, 2 runs (10 atoms): 15 s (300 k-points, light settings) and 26 s (72 k-points, spin-polarised) on 4 vCPUs (AMD EPYC).", "r²SCAN+rVV10 single point, 9 runs (spin-polarised): from 10 s (10 atoms, 300 k-points, light settings) to 35 s (20 atoms, 150 k-points, light settings) on 16 vCPUs (AMD EPYC), summing to 3.5 min.", "r²SCAN+rVV10 relaxation, 3 runs (spin-polarised): from 40 s (10 atoms, 162 k-points, 11 steps) to 47 s (20 atoms, 84 k-points, 7 steps) on 16 vCPUs (AMD EPYC), summing to 2.2 min.", "r²SCAN+rVV10 single point, 4 runs (10 atoms, 300 k-points, spin-polarised, light settings): 35 s to 3.9 min each on 16 vCPUs (AMD EPYC), summing to 5.9 min.", "r²SCAN+rVV10 single point with band energies (20 atoms, 160 k-points, bands at 114 k-points, spin-polarised): 96 s on 16 vCPUs (AMD EPYC).", "r²SCAN+rVV10 single point with density of states (20 atoms, 32 k-points, 256-point k-mesh for the density of states, spin-polarised): 43 s on 16 vCPUs (AMD EPYC).", "r²SCAN+rVV10+SOC single point with density of states (20 atoms, 32 k-points, 256-point k-mesh for the density of states): 24 min on 16 vCPUs (AMD EPYC).", "Together these used 10 vCPU-hours."]}}